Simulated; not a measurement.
{"formula": "CuP2O6", "space_group": "C2/c", "property": "orbital make-up of the electronic states", "method": {"name": "r²SCAN+U (U = 3 eV on Cu), with Löwdin's projections of the states", "program": "our DFT code", "known_error": "In our tests on eleven compounds of Cr to Ni, VASP's U, which acts on other orbitals than our DFT code's, gave the d states 1 to 9 points more of the valence edge, in one made the lowest empty state another band's, and moved the d states' centre up by up to 0.4 eV and the anion's p down by up to 0.6 in the five where those were compared, while another choice of orbitals often changes a share by 10 to 60% of itself."}, "notes": ["Our DFT code projects the states on free atoms' orbitals, made orthogonal by Löwdin's method, and our own script averages over energy, so counts and shares are approximate.", "A shell's centre is the mean energy of the middle 80% of its filled states, over all its element's atoms, and its marks are the means around their 10% and 90% points. Its count includes its share of the bonds, so a formally empty shell has one too.", "What a shell has below the lowest energy that is counted, as in the 2s bands of N, O and F, is left out, so its count can be short.", "Energies are from the valence-band top, and states are counted down to −12 eV. A shell may have gaps between its marks, so its centre is a mean and needn't be a level. Weight in a distant band can pull a mark far out, and the centre too.", "The U lowers the filled states of the shell that it acts on and raises the empty ones, so these figures depend on its size.", "The shares of the highest filled and the lowest empty state are means over any states that are degenerate with them. Those within 0.3 eV can differ, since a flatter band nearby can outweigh that state.", "The rest of the states lies in shells that aren't named, such as most elements' outer s, or in no orbital, as between the atoms. Most metals' empty p shells aren't projected on, so their neighbours' counts and shares take in part of that weight.", "The remaining notes are on the crystal's structure and ground state.", "A crystal with this formula and space group has been made, but this one began from another, predicted structure, and needn't have the same arrangement of atoms.", "In our tests on ten oxides and oxychlorides of divalent Cu, the gap in r²SCAN with a U missed measured ones by 0.4 eV on average, and was from 1.0 too narrow to 0.4 too wide.", "r²SCAN+U can choose the wrong magnetic order, or give one to a crystal that really has none."], "caution": "The crystal's structure or ground state is in some doubt; see the notes after the results.", "structure": {"cell": {"a": 10.629, "b": 11.348, "c": 4.659, "beta": 112.87}, "sites": [["Cu", "4e", 0, 0.2084, 0.25], ["P", "8f", 0.213, 0.4224, 0.5229], ["O", "8f", 0.1247, 0.3204, 0.5209], ["O", "8f", 0.1364, 0.0897, 0.3183], ["O", "8f", 0.168, 0.4658, 0.1719]], "relaxed_in": "r²SCAN+U (U = 3 eV on Cu)", "starting_structure": "a calculated one from the Alexandria database"}, "values": {"filled_shells": {"Cu 3d": {"electrons_per_atom": 9.1, "centre_eV": -2.7, "lower_mark_eV": -5.2, "upper_mark_eV": -0.8}, "P 3p": {"electrons_per_atom": 1.1, "centre_eV": -5.68, "lower_mark_eV": -9.9, "upper_mark_eV": -1.7}, "O 2p": {"electrons_per_atom": 5.0, "centre_eV": -2.97, "lower_mark_eV": -7.4, "upper_mark_eV": -0.4}}, "shares_within_0.3_eV_of_the_valence_band_top_percent": {"O 2p": 85, "Cu 3d": 11, "P 3p": 1, "the rest": 2}, "shares_within_0.3_eV_of_the_conduction_band_bottom_percent": {"Cu 3d": 73, "O 2p": 19, "P 3p": 2, "the rest": 7}, "shares_of_the_highest_filled_state_percent": {"O 2p": 80, "Cu 3d": 16, "P 3p": 1, "the rest": 3}, "shares_of_the_lowest_empty_state_percent": {"Cu 3d": 73, "O 2p": 18, "P 3p": 2, "the rest": 7}}, "ground_state": {"method": "r²SCAN+U", "program": "our DFT code", "energy_above_hull_meV_per_atom": 35, "magnetic_order": "antiferromagnetic"}, "notes_on_the_results": {"notes": ["The remaining notes are on the crystal's structure and ground state.", "The crystal lies 35 meV per atom above another structure of this formula, a measured one (COD 1007060) in space group C2/c too but with its atoms arranged differently.", "The electrons with a U may settle in several states, and this is the lowest that a search found in this cell."]}, "run_times": {"this_property": ["Our DFT code, r²SCAN+U single point with density of states (18 atoms, 96 k-points, 832-point k-mesh for the density of states, spin-polarised): 3.3 min on 16 vCPUs (AMD EPYC)."]}}